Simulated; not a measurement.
{"formula": "V5W3O20", "space_group": "P1", "property": "surface energy and band edges", "of": {"face": "(0 1 1)", "terminations": ["O, with O at 0.08 Å and V2O2 at 0.61 Å beneath it as cut", "2 O, with V2O2 at 0.54 Å and O at 0.98 Å beneath it as cut"]}, "method": {"name": "r²SCAN+U (U = 1 eV on V and 3 eV on W) on a slab", "program": "dft"}, "notes": ["The cut breaks 8.0 V–O (1.95 to 2.00 Å) bonds per nm², for the two new faces together.", "The slab's two sides differ, so its energy and stress are their means, and any pair of numbers is in the order of the terminations.", "With a U, the d or f electrons at a face may have several states, and no other was sought.", "The slab is bare and stoichiometric. A learned potential (PET-OMat) chose its cut.", "The values leave out spin–orbit coupling.", "The remaining notes are on the crystal's structure and ground state.", "r²SCAN+U can choose the wrong magnetic order, or give one to a crystal that really has none.", "A U can give moments to a compound with one d electron that really has none, as it does the metal SrVO₃, and VO₂, whose ions really pair."], "caution": "Some of these results are doubtful; see the notes after them.", "values": {"mean_surface_energy_J_per_m2": null, "ionisation_energy_eV": null, "electron_affinity_eV": null}, "structure": {"cell": {"a": 3.942, "b": 7.429, "c": 12.673, "alpha": 73.14, "beta": 89.31, "gamma": 89.91}, "sites": [["V", "1a", 0, 0, 0], ["V", "1a", 0.0118, 0.5112, 0.9829], ["V", "1a", 0.0206, 0.0081, 0.4862], ["V", "1a", 0.8245, 0.3417, 0.8028], ["V", "1a", 0.8318, 0.8564, 0.2914], ["W", "1a", 0.8414, 0.8564, 0.7863], ["W", "1a", 0.8494, 0.3599, 0.2839], ["W", "1a", 0.9937, 0.5047, 0.5007], ["O", "1a", 0.3986, 0.8546, 0.7892], ["O", "1a", 0.4048, 0.3576, 0.2916], ["O", "1a", 0.4067, 0.0088, 0.9874], ["O", "1a", 0.4238, 0.3529, 0.7936], ["O", "1a", 0.4251, 0.857, 0.29], ["O", "1a", 0.4179, 0.507, 0.9887], ["O", "1a", 0.4264, 0.0067, 0.4909], ["O", "1a", 0.438, 0.5054, 0.4963], ["O", "1a", 0.9097, 0.0988, 0.8083], ["O", "1a", 0.9094, 0.2671, 0.9533], ["O", "1a", 0.915, 0.5886, 0.8207], ["O", "1a", 0.9122, 0.4328, 0.1404], ["O", "1a", 0.9168, 0.7842, 0.9524], ["O", "1a", 0.9157, 0.9225, 0.6413], ["O", "1a", 0.9227, 0.7666, 0.4573], ["O", "1a", 0.9228, 0.2787, 0.4628], ["O", "1a", 0.9239, 0.5837, 0.3253], ["O", "1a", 0.9273, 0.4377, 0.6468], ["O", "1a", 0.9268, 0.9329, 0.1365], ["O", "1a", 0.926, 0.0974, 0.3239]], "relaxed_in": "r²SCAN+U (U = 1 eV on V and 3 eV on W)", "starting_structure": "a calculated one from the Alexandria database", "slab": {"atoms": 84, "thickness_A": 21.3, "surface_cell": {"a": 3.94, "b": 12.7, "gamma": 90.6}}}, "ground_state": {"method": "r²SCAN+U", "program": "dft", "energy_above_hull_meV_per_atom": 26, "magnetic_order": "ferromagnetic", "kind_of_order_is_decided_in_this_method": false}, "notes_on_the_results": {"notes": ["Those differ slightly, which adds to the error of any difference between the runs, and can by itself fail a check.", "As cut, the slab has an electric field inside, from a polar cut or from charge that passes between its sides, and it wasn't relaxed. Another termination of this face needn't have one. Such a field tilts a slab's levels, and makes its energy depend on its thickness. So its figures are unreliable, and none is given as a value.", "The remaining notes are on the crystal's structure and ground state.", "The magnetic order is undecided, since the lowest states are too close to rank with confidence.", "The gap depends on the order: in r²SCAN+U and on the same k-points, another state, with opposed spins and no net moment, has a gap that is 0.13 eV wider."], "on_the_method": {"known_error": "None applies, since it gives no value."}}, "run_times": {"this_property": ["The learned potential PET-OMat, first guess at the structure, which DFT may not use (28 atoms): 12 s on 4 vCPUs (Intel Xeon).", "The learned potential PET-OMat, screening and relaxations of candidate slabs, 6 runs: from 1.8 min (at most 96 atoms, 1 face) to 7.9 min (at most 96 atoms, 11 faces) on 16 vCPUs (AMD EPYC), summing to 20 min.", "r²SCAN+U single point, 4 runs (spin-polarised, cell with vacuum): from 52 min (112 atoms, 16 k-points) to 2.3 h (84 atoms, 70 k-points) on 32 vCPUs, summing to 7.1 h.", "r²SCAN+U single point (84 atoms, 24 k-points, spin-polarised, cell with vacuum): 94 min on 16 vCPUs (AMD EPYC).", "r²SCAN+U single point, 19 runs (spin-polarised): from 64 s (56 atoms, 12 k-points, cell with vacuum) to 23 min (140 atoms, 12 k-points, cell with vacuum) on 16 vCPUs, summing to 2.0 h.", "r²SCAN+U single point, 2 runs (spin-polarised): 12 min (56 atoms, 336 k-points) and 19 min (140 atoms, 40 k-points, cell with vacuum) on 32 vCPUs (Intel Xeon).", "r²SCAN+U relaxation in a fixed cell, 6 runs (spin-polarised): from 2.7 min (28 atoms, 120 k-points, 9 steps) to 13 min (84 atoms, 30 k-points, cell with vacuum, 6 steps) on 16 vCPUs, summing to 36 min.", "r²SCAN+U relaxation in a fixed cell (84 atoms, 12 k-points, spin-polarised, cell with vacuum, 10 steps): 88 min on 16 vCPUs (AMD EPYC).", "r²SCAN+U single point with band energies, 4 runs (spin-polarised): from 23 s (28 atoms, 24 k-points, bands at 1 k-point) to 12 min (84 atoms, 70 k-points, bands at 26 k-points, cell with vacuum) on 16 vCPUs, summing to 21 min.", "HSE06 single point with band energies (28 atoms, 24 k-points, bands at 3 k-points, spin-polarised): 2.8 min on 16 vCPUs (AMD EPYC).", "HSE06 single point, unfinished (56 atoms, 12 k-points, spin-polarised, cell with vacuum): 20 h on 16 vCPUs (AMD EPYC).", "HSE06 single point (84 atoms, 6 k-points, spin-polarised, cell with vacuum): 3.0 h on 32 vCPUs (Intel Xeon).", "r²SCAN+U single point, out of memory (140 atoms, 40 k-points, spin-polarised, cell with vacuum): 15 s on 32 vCPUs (Intel Xeon).", "Together these used 762 vCPU-hours.", "These runs were for 6 cuts of its faces together."]}}